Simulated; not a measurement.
{"formula": "C13H9ClFNO", "space_group": "Cc", "property": "refractive index and optical absorption", "method": {"name": "r²SCAN+rVV10 by independent particles, moved to HSE06's gap, without excitons, local fields, phonons or spin–orbit coupling", "program": "dft", "known_error": "In our tests on three crystals of molecules or rare-gas atoms the refractive index was 6 to 9% too high, partly because their relaxed cells are denser than the measured ones."}, "notes": ["Local fields, which are strong in a molecule or a molecular ion, would lower the index most along its bonds, and can halve the birefringence, though they hardly changed a carbonate's.", "The onsets rest on HSE06's gap, which is too narrow in such crystals, and leave out excitons, which lower a real edge and so take back much of that error, or reverse it. In our two tests, that gap lay 0.3 and 0.4 eV above the measured edge of absorption.", "The remaining notes are on the crystal's structure and ground state.", "In a crystal of molecules, the gap in r²SCAN+rVV10 was typically 35 to 45% narrower than by G₀W₀ in our tests."], "structure": {"cell": {"a": 22.357, "b": 5.341, "c": 9.589, "beta": 107.05}, "sites": [["C", "4a", 0, 0.0091, 0], ["C", "4a", 0.0136, 0.2095, 0.0955], ["C", "4a", 0.1427, 0.2285, 0.8411], ["C", "4a", 0.1459, 0.4223, 0.9399], ["C", "4a", 0.1954, 0.0867, 0.8464], ["C", "4a", 0.2025, 0.4759, 0.0442], ["C", "4a", 0.2518, 0.1404, 0.9515], ["C", "4a", 0.2555, 0.3357, 0.0504], ["C", "4a", 0.3478, 0.0873, 0.5727], ["C", "4a", 0.3909, 0.4237, 0.448], ["C", "4a", 0.4018, 0.2217, 0.5445], ["C", "4a", 0.4396, 0.4374, 0.9259], ["C", "4a", 0.4637, 0.159, 0.6179], ["H", "4a", 0.0616, 0.2615, 0.1505], ["H", "4a", 0.0988, 0.1878, 0.7593], ["H", "4a", 0.1047, 0.468, 0.4352], ["H", "4a", 0.1934, 0.0654, 0.2701], ["H", "4a", 0.2056, 0.3709, 0.6201], ["H", "4a", 0.3, 0.3786, 0.1295], ["H", "4a", 0.315, 0.0179, 0.3543], ["H", "4a", 0.3431, 0.4775, 0.3919], ["H", "4a", 0.4303, 0.2759, 0.855], ["O", "4a", 0.343, 0.0689, 0.6971], ["N", "4a", 0.3056, 0.0011, 0.9518], ["Cl", "4a", 0.4799, 0.0902, 0.2383], ["F", "4a", 0.0482, 0.1225, 0.4802]], "relaxed_in": "r²SCAN+rVV10", "starting_structure": "a measured one from the Crystallography Open Database"}, "values": {"refractive_index_at_long_wavelengths": 1.77, "electronic_permittivity": 3.15, "refractive_index_at_589_nm": 1.82, "refractive_index_at_589_nm_by_polarisation": {"at 12° from c": 1.74, "along b": 1.79, "at 29° from a": 1.93}, "birefringence_at_long_wavelengths": 0.168, "birefringence_at_589_nm": 0.193, "abbe_number": 22, "onset_of_direct_absorption_at_1_per_μm_eV": 4.7, "onset_above_band_gap_eV": 0.09, "onset_of_direct_absorption_at_10_per_μm_eV": 4.72, "direct_absorption_at_589_nm_per_μm": 0, "efficiency_of_an_ideal_solar_cell_0.5_μm_thick_by_direct_absorption_percent": 0.0}, "ground_state": {"method": "r²SCAN+rVV10", "program": "dft", "energy_above_hull_meV_per_atom": 274, "magnetic_order": "none"}, "notes_on_the_results": {"notes": ["Every transition is moved up by 0.79 eV, which makes the least direct gap 4.70 eV, as in HSE06. The band gap in HSE06 is 4.61 eV, and without phonons nothing is absorbed between the two.", "The transition across r²SCAN+rVV10's least direct gap, at Γ, is allowed: its Kane energy 2|p|²/m is 1.39 eV, as a mean over polarisations. That is summed over the 2 transitions within about 0.03 eV of the lowest.", "The polarisations' onsets lie close together: their spread, from where one reaches 1 per μm to where all do, is 0.03 eV.", "Up to 12 eV, the mean ε₂, smoothed by 0.1 eV, has peaks of 2.6 at 4.8 eV, 6.2 at 5.7 eV, 1.3 at 7.3 eV and 0.86 at 8.3 eV.", "The remaining notes are on the crystal's structure and ground state.", "Its volume ends 6% smaller than in the measured structure from which it began. The calculation leaves out thermal and zero-point expansion."]}, "run_times": {"this_property": ["HSE06 single point with band energies (52 atoms, 10 k-points, bands at 6 k-points): 26 s on 16 vCPUs (AMD EPYC).", "r²SCAN+rVV10 single point with independent-particle optics (52 atoms, 36 k-points, 216 bands, k·p interpolation between the k-points): 22 s on 16 vCPUs (AMD EPYC).", "r²SCAN+rVV10 single point with independent-particle optics (52 atoms, 36 k-points, 1 k-point for the optics, 80 empty bands): 20 s on 16 vCPUs (AMD EPYC).", "Together these used 18 vCPU-minutes."]}}